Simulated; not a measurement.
{"formula": "La6In5Ge", "space_group": "Cmmm", "property": "plasma frequency and Fermi velocity", "method": {"name": "r²SCAN", "program": "The DFT code and BoltzTraP2 26.3.1", "known_error": "In our tests on 28 metals, its plasma frequencies missed the measured ones by 13% in the median and were mostly too high, most of all in the magnets Fe and FeSn, at 1.7 and 2.6 times the measured."}, "notes": ["BoltzTraP2 interpolated the bands from 1808 irreducible k-points. The sums over the Fermi surface are at 300 K, without spin–orbit coupling. The plasma frequency is Drude's, unscreened. All electrons are taken to have one mean free path λ, which isn't calculated. Correlations that make electrons heavier are left out."], "caution": "The crystal's structure or ground state is in some doubt; see the notes after the results.", "values": {"plasma_frequency_eV": 3.05, "rms_fermi_velocity_1e5_m_per_s": 3.76, "resistivity_times_mean_free_path_1e-16_ohm_m2": 22.9, "lowest_plasma_frequency_eV": 2.53, "highest_plasma_frequency_eV": 3.31, "resistivity_times_mean_free_path_along_best_axis_1e-16_ohm_m2": 19.9, "resistivity_times_mean_free_path_along_worst_axis_1e-16_ohm_m2": 32.1}, "structure": {"cell": {"a": 5.217, "b": 15.738, "c": 8.745}, "sites": [["La", "4k", 0, 0, 0.2661], ["La", "8n", 0, 0.3403, 0.2537], ["In", "2b", 0.5, 0, 0], ["In", "4i", 0, 0.1678, 0], ["In", "4j", 0, 0.1782, 0.5], ["Ge", "2c", 0.5, 0, 0.5]], "relaxed_in": "r²SCAN", "starting_structure": "a calculated one from the Alexandria database"}, "ground_state": {"method": "r²SCAN", "program": "dft", "energy_above_hull_meV_per_atom": 71, "magnetic_order": "none"}, "notes_on_the_results": {"notes": ["The plasma frequency is 3.31 eV along b, 3.26 along a and 2.53 along c, with a root mean square of 3.05. On their own k-mesh, these sums have 0.76 states per eV and atom at the Fermi level.", "The resistivity times λ is 19.9 × 10⁻¹⁶ Ω m² along b, 20.1 along a and 32.1 along c, with a harmonic mean of 22.9.", "The remaining notes are on the crystal's structure and ground state.", "The crystal's relaxation moved far from the starting structure."]}, "run_times": {"this_property": ["r²SCAN single point with band energies, 9 runs (12 atoms, 144 k-points): from 15 s (bands at 50 k-points) to 1.8 min (bands at 1,808 k-points) on 16 vCPUs (AMD EPYC), summing to 5.8 min.", "BoltzTraP2, band interpolation and Boltzmann transport, 5 runs (12 atoms, 9 bands): from 2 s (50 irreducible k-points) to 18 s (1,808 irreducible k-points) on 4 vCPUs (AMD EPYC), summing to 30 s.", "Together these used 95 vCPU-minutes."]}}